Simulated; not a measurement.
{"formula": "CrTa2O5N", "space_group": "Pmn2_1", "property": "Bader charges", "method": {"name": "r²SCAN+U (U = 1 eV on Cr), with Bader's analysis of the density", "program": "our DFT code", "known_error": "In our tests on over 100 crystals, our DFT code's and VASP's mean charges of an element differed by 0.01 e in the median, and by about 0.3 e at most, in perchlorates, where our DFT code's match a calculation with all the electrons."}, "notes": ["A Bader charge is not an oxidation state: in a salt it's usually smaller, and in an alloy it also counts how the atoms share the space.", "Our own script averages the atoms' charges, and gives any maximum of the density on a bond between two like atoms of a non-metal or metalloid to those atoms.", "The values leave out spin–orbit coupling.", "The remaining notes are on the crystal's structure and ground state.", "In our tests on oxides, the gap in r²SCAN with a U missed measured ones by 0.5 eV on average, and was about as often too wide as too narrow.", "r²SCAN+U can choose the wrong magnetic order, or give one to a crystal that really has none."], "values": {"mean_charges_e": {"Cr": 1.9, "Ta": 2.96, "O": -1.27, "N": -1.47}, "mean_basin_volumes_Å3": {"Cr": 7.9, "Ta": 9.2, "O": 12.3, "N": 13.2}}, "structure": {"cell": {"a": 9.17, "b": 4.692, "c": 4.696}, "sites": [["Cr", "2a", 0, 0.2483, 0], ["Ta", "4b", 0.1621, 0.7438, 0.4799], ["O", "2a", 0, 0.943, 0.694], ["O", "4b", 0.1678, 0.0529, 0.1956], ["O", "4b", 0.1686, 0.4458, 0.8037], ["N", "2a", 0, 0.5497, 0.3017]], "relaxed_in": "r²SCAN+U (U = 1 eV on Cr)", "starting_structure": "a calculated one from the Alexandria database"}, "ground_state": {"method": "r²SCAN+U", "program": "our DFT code", "energy_above_hull_meV_per_atom": 41, "magnetic_order": "antiferromagnetic"}, "run_times": {"this_property": ["Our DFT code, r²SCAN+U single point with Bader charges (36 atoms, 96 k-points, spin-polarised): 2.4 min on 16 vCPUs (AMD EPYC)."]}}